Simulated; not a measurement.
{"formula": "K2VCl4F2", "space_group": "C2/m", "property": "relaxed structure and formation energy", "method": {"name": "r²SCAN+U+rVV10 (U = 1 eV on V)", "program": "dft", "known_error": "On oxides and halides with a U in our tests, it missed measured formation enthalpies by 0.03 eV per atom and volumes by 2% on average. Its competing phases and elements may have used any of our builds. Put on one zero, their energies agreed within 0.13 meV per atom in nine of ten, but about one magnetic run in fifty ended in another state."}, "notes": ["A learned potential took the relaxation's first steps, and DFT finished it. No distortion of lower symmetry was looked for, except any that an order of spins or orbitals brings, so the crystal may be unstable against one.", "The hull is built from a list of measured and predicted phases of these elements, in the same method. Most of those were relaxed by a learned potential and then loosely by DFT, which in a few left the potential's cell as it was.", "The energies of the metals with a U, and of O₂, F₂ and Cl₂, each have a shift that is fitted to measured formation enthalpies.", "In our tests on fluorides of Cr and Co, the method favoured the metal's higher valence by about 0.2 eV per metal atom, which bears on the energy above the hull.", "The formation energy is relative to bcc K, V's fitted energy, Cl₂'s fitted energy and F₂'s fitted energy.", "Our list of phases has no other structure of this formula, so none was compared.", "Its gap is called direct or indirect in the zone of the magnetic cell, which is twice as large as the crystal's primitive cell and folds its bands.", "In our tests on five chlorides and bromides, the gap in r²SCAN with a U was up to 1.5 eV too narrow. We have tested no fluoride, whose gap may be several eV too narrow.", "r²SCAN+U+rVV10 can choose the wrong magnetic order, or give one to a crystal that really has none.", "A U can give moments to a compound with one d electron that really has none, as it does the metal SrVO₃, and VO₂, whose ions really pair."], "caution": "Some of these results are doubtful; see the notes after them.", "values": {"formation_energy_eV_per_atom": -2.244, "energy_above_hull_meV_per_atom": 0, "band_gap_eV": 1.72, "gap_is_direct": true, "least_direct_gap_eV": 1.72, "density_g_per_cm3": 2.57, "volume_Å3_per_atom": 22.21, "magnetic_order": "antiferromagnetic", "kind_of_order_is_decided_in_this_method": true, "net_moment_μB_per_formula_unit": 0.0, "dimensions_of_bonding": 3, "is_polar": false, "nearest_neighbours_Å": {"V–F": 1.78, "V–Cl": 2.35, "K–F": 2.9}, "neighbours": {"K": "3 F (1 at 2.90 and 2 at 3.48 Å) and 8 Cl (2 at 3.22, 2 at 3.24 and 4 at 3.25 Å) [1 more F at 3.99 Å]", "V": "2 F at 1.78 Å (180° apart) and 4 Cl at 2.35 Å [VF₂Cl₄ octahedron]", "Cl": "1 V at 2.35 Å and 4 K (1 at 3.22, 1 at 3.24 and 2 at 3.25 Å)", "F": "1 V at 1.78 Å and 3 K (1 at 2.90 and 2 at 3.48 Å)"}, "shortest_distances_of_other_pairs_Å": {"K–V": 3.8}, "lowest_mixture_of_other_formulas": [{"formula": "K2VCl6", "space_group": "I4/mmm", "share_of_atoms": 0.667, "formation_energy_eV_per_atom": -1.753, "structure_is_from": "the Materials Project"}, {"formula": "K2VF6", "space_group": "C2/m", "share_of_atoms": 0.333, "formation_energy_eV_per_atom": -3.183, "structure_is_from": "OQMD"}], "energy_above_that_mixture_meV_per_atom": -14}, "structure": {"cell": {"a": 10.839, "b": 6.927, "c": 6.856, "beta": 129.04}, "sites": [["K", "4i", 0.2509, 0, 0.7885], ["V", "2a", 0, 0, 0], ["Cl", "8j", 0.0263, 0.2401, 0.2664], ["F", "4i", 0.2084, 0, 0.1664]], "relaxed_in": "r²SCAN+U+rVV10 (U = 1 eV on V)", "before_relaxation": {"source": "a calculated one, made by putting other elements into a structure from the Materials Project or the Crystallography Open Database and relaxing it with the learned potential PET-OMat", "space_group": "C2/m", "cell": {"a": 11.143, "b": 7.242, "c": 7.041, "beta": 126.59}, "sites": [["K", "4i", 0.2502, 0, 0.781], ["V", "2a", 0, 0, 0], ["Cl", "8j", 0.0305, 0.2322, 0.2636], ["F", "4i", 0.1996, 0, 0.1389]]}}, "notes_on_the_results": {"notes": ["The relaxed crystal is itself among the listed phases, one from our own calculations.", "Occupations of the d shells' natural orbitals, out of 1 for each spin, with U = 1 eV on V: V, majority 0.99, 0.36, 0.35, 0.20 × 2 and minority 0.35, 0.30, 0.17 × 2, 0.11.", "The electrons with a U may settle in several states, and this is the lowest that a search found in this cell."]}, "run_times": {"relaxation_and_ground_state": ["r²SCAN+U+rVV10 single point, 9 runs: from 6 s (9 atoms, 60 k-points, light settings) to 11 s (18 atoms, 12 k-points, spin-polarised, light settings) on 4 vCPUs (AMD EPYC), summing to 78 s.", "r²SCAN+U+rVV10 single point, 12 runs (spin-polarised): from 6 s (18 atoms, 30 k-points, light settings) to 34 s (18 atoms, 96 k-points) on 16 vCPUs (Intel Xeon), summing to 2.7 min.", "r²SCAN+U+rVV10 search for the lowest filling of the orbitals, 2 runs (spin-polarised, light settings): 24 s (9 atoms, 16 k-points) and 26 s (18 atoms, 8 k-points) on 4 vCPUs (AMD EPYC).", "r²SCAN+U+rVV10 relaxation, 3 runs (spin-polarised): from 10 s (18 atoms, 30 k-points, 2 steps) to 17 s (9 atoms, 48 k-points, 6 steps) on 16 vCPUs (Intel Xeon), summing to 39 s.", "r²SCAN+U+rVV10 single point with band energies, 3 runs (18 atoms, 96 k-points, spin-polarised): from 18 s (bands at 15 k-points) to 49 s (bands at 124 k-points) on 16 vCPUs (Intel Xeon), summing to 1.7 min.", "Together these used 89 vCPU-minutes."]}}